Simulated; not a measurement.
{"formula": "SrRuP", "space_group": "P4/nmm", "property": "relaxed structure and formation energy", "method": {"name": "r²SCAN+rVV10", "program": "dft", "known_error": "On layered crystals in our tests, it missed measured formation enthalpies by 0.08 eV per atom and volumes by 1.9% on average. Its competing phases and elements may have used any of our builds. Put on one zero, their energies agreed within 0.13 meV per atom in nine of ten, but about one magnetic run in fifty ended in another state."}, "notes": ["A learned potential took the relaxation's first steps, and DFT finished it. No distortion of lower symmetry was looked for, except any that an order of spins or orbitals brings, so the crystal may be unstable against one.", "The hull is built from a list of measured and predicted phases of these elements, in the same method. Most of those were relaxed by a learned potential and then loosely by DFT, which in a few left the potential's cell as it was.", "In our tests the cohesive energies of 22 transition metals missed by 0.4 eV per atom on average, and a compound carries its elements' errors in proportion.", "The states at the Fermi level are averaged over about 0.1 eV.", "Our list of phases has no other structure of this formula, so none was compared."], "structure": {"origin_choice": 2, "cell": {"a": 4.008, "c": 8.976}, "sites": [["Sr", "2c", 0.25, 0.25, 0.298], ["Ru", "2a", 0.75, 0.25, 0], ["P", "2c", 0.25, 0.25, 0.8686]], "relaxed_in": "r²SCAN+rVV10", "before_relaxation": {"source": "a calculated one, made by putting other elements into a structure from the Materials Project or the Crystallography Open Database and relaxing it with the learned potential PET-OMat", "space_group": "P4/nmm", "origin_choice": 2, "cell": {"a": 4.043, "c": 8.79}, "sites": [["Sr", "2c", 0.25, 0.25, 0.3042], ["Ru", "2a", 0.75, 0.25, 0], ["P", "2c", 0.25, 0.25, 0.8638]]}}, "values": {"formation_energy_eV_per_atom": -0.937, "energy_above_hull_meV_per_atom": 25, "cohesive_energy_eV_per_atom": 5.0, "band_gap_eV": 0.0, "states_at_fermi_level_per_eV_per_atom": 0.57, "unenhanced_sommerfeld_coefficient_mJ_per_K2_per_mol_of_atoms": 1.34, "density_g_per_cm3": 5.06, "volume_Å3_per_atom": 24.03, "magnetic_order": "none", "dimensions_of_bonding": 2, "is_polar": false, "nearest_neighbours_Å": {"Ru–P": 2.33, "Sr–P": 3.2}, "neighbours": {"Sr": "4 P at 3.20 Å [SrP₄, all to one side, with angles of 77 and 124°; 1 more P at 3.85 Å]", "Ru": "4 P at 2.33 Å and 4 Ru at 2.83 Å [RuP₄ tetrahedron, angles 105 to 119°]", "P": "4 Ru at 2.33 Å and 4 Sr at 3.20 Å"}, "shortest_distances_of_other_pairs_Å": {"Sr–Ru": 3.34}, "lowest_mixture_of_other_formulas": [{"formula": "Sr3P2", "space_group": "I-42d", "share_of_atoms": 0.417, "formation_energy_eV_per_atom": -1.271, "structure_is_from": "the Materials Project"}, {"formula": "SrRu2P2", "space_group": "I4/mmm", "share_of_atoms": 0.417, "formation_energy_eV_per_atom": -1.036, "structure_is_from": "the Materials Project"}, {"formula": "Ru", "share_of_atoms": 0.167}], "energy_above_that_mixture_meV_per_atom": 25}, "notes_on_the_results": {"notes": ["Through its 4 P, Sr shares edges with 4 Sr and 4 Ru, and corners with 4 Sr (Sr–P–Sr 124°) and 8 Ru. Through its 4 P, Ru shares edges with 4 Sr and 4 Ru, and corners with 8 Sr and 4 Ru (Ru–P–Ru 119°).", "The strongest bonds, judged by their lengths, form layers, and the shortest contact between those is Sr–Sr at 4.60 Å.", "The formation energy is relative to fcc Sr (ferromagnetic in r²SCAN+rVV10, unlike the real metal; the moments lower that metal by about 8 meV per Sr atom), hcp Ru and black P (measured enthalpies usually start from red P or else from white P, which lies higher).", "The relaxed crystal is itself among the listed phases, one from OQMD.", "No lower state came from starting with parallel or opposed spins."]}, "run_times": {"relaxation_and_ground_state": ["r²SCAN+rVV10 single point, 10 runs: from 5 s (6 atoms, 216 k-points, spin-polarised, light settings) to 24 s (12 atoms, 128 k-points, spin-polarised, light settings) on 4 vCPUs, summing to 2.0 min.", "r²SCAN+rVV10 relaxation, 2 runs (6 atoms): 8 s (294 k-points, 6 steps) and 12 s (576 k-points, 4 steps) on 4 vCPUs.", "r²SCAN+rVV10 single point with band energies (6 atoms, 294 k-points, bands at 160 k-points): 19 s on 4 vCPUs (Intel Xeon Platinum 8488C).", "Together these used 10 vCPU-minutes."]}}